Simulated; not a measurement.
{"formula": "BeP2", "space_group": "C2/c", "property": "infrared spectrum", "method": {"name": "r²SCAN, from the harmonic vibrations at Γ and the Born charges", "program": "dft", "known_error": "In our tests of r²SCAN on 200 measured infrared and Raman lines of 41 crystals, half of the frequencies were within 1.6% and nine in ten within 7%, soft ones worst, but no intensity was compared with a measurement."}, "notes": ["By symmetry, the optical modes are 17Ag + 19Bg, seen in Raman spectra alone; and 16Au + 17Bu, seen in infrared spectra alone.", "The lines are at their harmonic, transverse frequencies. Stability away from Γ wasn't calculated. Only some are described one by one, mostly the strongest. Intensities are areas, averaged over directions and for a mole of the formula as it's written. A relative one has the largest as 100, and is null where symmetry forbids the line. Brackets give the direction of the field that is absorbed. Only the main shares of the kinetic energy are given. A line with no motion named may still stretch bonds."], "values": {"infrared_active_lines": 33, "strongest_line_cm-1": 618, "its_intensity_km_per_mol": 69.7, "total_intensity_km_per_mol": 267, "highest_polar_longitudinal_frequency_cm-1": 663, "lines": [{"frequency_cm-1": 136, "symmetry": "Bg", "relative_intensity": null, "raman_active": true, "kinetic_energy": "P 95%"}, {"frequency_cm-1": 554, "symmetry": "Bu (⊥ b)", "relative_intensity": 9, "raman_active": false, "kinetic_energy": "Be 84%, P 16%", "motion": "stretches Be–P"}, {"frequency_cm-1": 558, "symmetry": "Bu (⊥ b)", "relative_intensity": 28, "raman_active": false, "kinetic_energy": "Be 85%", "motion": "stretches Be–P"}, {"frequency_cm-1": 559, "symmetry": "Au (∥ b)", "relative_intensity": 35, "raman_active": false, "kinetic_energy": "Be 87%", "motion": "stretches Be–P"}, {"frequency_cm-1": 618, "symmetry": "Bu (⊥ b)", "relative_intensity": 100, "raman_active": false, "kinetic_energy": "Be 83%, P 17%", "motion": "stretches Be–P"}, {"frequency_cm-1": 634, "symmetry": "Bu (⊥ b)", "relative_intensity": 56, "raman_active": false, "kinetic_energy": "Be 84%, P 16%", "motion": "stretches Be–P"}, {"frequency_cm-1": 647, "symmetry": "Au (∥ b)", "relative_intensity": 37, "raman_active": false, "kinetic_energy": "Be 87%", "motion": "stretches Be–P"}, {"frequency_cm-1": 658, "symmetry": "Bu (⊥ b)", "relative_intensity": 51, "raman_active": false, "kinetic_energy": "Be 78%, P 22%", "motion": "stretches Be–P"}, {"frequency_cm-1": 661, "symmetry": "Au (∥ b)", "relative_intensity": 31, "raman_active": false, "kinetic_energy": "Be 81%, P 19%", "motion": "stretches Be–P"}, {"frequency_cm-1": 665, "symmetry": "Ag", "relative_intensity": null, "raman_active": true, "kinetic_energy": "Be 77%, P 23%", "motion": "stretches Be–P"}], "all_absorbing_lines_cm-1": [152, 167, 185, 185, 209, 217, 228, 264, 265, 317, 326, 376, 386, 416, 432, 434, 454, 463, 468, 471, 488, 553, 554, 558, 559, 590, 593, 607, 618, 634, 647, 658, 661], "their_relative_intensities": [0, 0, 0, 0, 0, 0, 0, 0, 0, 0, 1, 1, 0, 1, 2, 1, 0, 1, 3, 2, 6, 6, 9, 28, 35, 9, 2, 1, 100, 56, 37, 51, 31]}, "structure": {"cell": {"a": 10.04, "b": 10.04, "c": 7.923, "beta": 108.42}, "sites": [["Be", "8f", 0.0835, 0.1865, 0.0766], ["Be", "8f", 0.1703, 0.4394, 0.4268], ["P", "4e", 0, 0.0669, 0.25], ["P", "4e", 0, 0.5578, 0.25], ["P", "8f", 0.0807, 0.312, 0.5796], ["P", "8f", 0.166, 0.064, 0.9159], ["P", "8f", 0.2463, 0.3122, 0.2531]], "relaxed_in": "r²SCAN", "starting_structure": "a calculated one from the Materials Project"}, "ground_state": {"method": "r²SCAN", "program": "dft", "energy_above_hull_meV_per_atom": 0, "magnetic_order": "none"}, "notes_on_the_results": {"notes": ["The Born charges, as means over directions and each element's atoms, are 0.79 for Be and −0.40 for P.", "The remaining notes are on the crystal's structure and ground state.", "At its size, the gap in r²SCAN is typically 20 to 40% too narrow, by our tests, and can be under half the real one."]}, "run_times": {"this_property": ["r²SCAN DFPT Γ-point phonons, permittivity and Born charges with their ground state (24 atoms, 60 k-points, 160-point k-mesh for the field's response in a reduced basis): 5.5 min on 16 vCPUs (AMD EPYC)."]}}